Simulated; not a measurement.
{"formula": "GeTe2", "space_group": "Fdd2", "property": "refractive index and optical absorption", "method": {"name": "r²SCAN+rVV10 by independent particles, moved to HSE06's gap, without excitons, local fields, phonons or spin–orbit coupling", "program": "dft", "known_error": "In our tests on 54 crystals with direct gaps over 1.2 eV, it missed the refractive index measured below the gap by 3% on average, while Abbe numbers were about a quarter too high, and absorption near the edge was often only half the measured."}, "notes": ["If p, d or f levels of Te form a band edge, spin–orbit coupling mixes them, which can brighten a weak or forbidden transition, though not one that parity forbids.", "The onsets share the error of HSE06's gap. In our tests on 150 semiconductors to which it gave 1 to 4 eV, HSE06 missed the measured gap by 0.3 eV on average, and was up to about 1 eV too narrow in ionic ones.", "The remaining notes are on the crystal's structure and ground state.", "Without spin–orbit coupling, a narrow gap in r²SCAN+rVV10 of a compound of Sb, Te, Hg or Tl can be too wide as well as too narrow.", "With spin–orbit coupling a gap in r²SCAN+rVV10 is usually too narrow, so it needn't be nearer the real one than the gap without."], "caution": "Some of these results are doubtful; see the notes after them.", "structure": {"cell": {"a": 13.406, "b": 25.673, "c": 7.635}, "sites": [["Ge", "8a", 0, 0, 0], ["Ge", "16b", 0.129, 0.1108, 0.2641], ["Te", "16b", 0.0499, 0.426, 0.2836], ["Te", "16b", 0.0563, 0.3713, 0.8322], ["Te", "16b", 0.0809, 0.2678, 0.4065]], "relaxed_in": "r²SCAN+rVV10", "starting_structure": "a guess, made by putting other elements into another crystal's structure, and relaxing or resizing it with learned potentials"}, "values": {"refractive_index_at_long_wavelengths": 3.1, "electronic_permittivity": 9.6, "refractive_index_at_589_nm": 3.84, "refractive_index_at_589_nm_by_polarisation": {"along a": 3.94, "along b": 3.93, "along c": 3.64}, "birefringence_at_long_wavelengths": 0.13, "birefringence_at_589_nm": 0.307, "abbe_number": null, "onset_of_direct_absorption_at_1_per_μm_eV": 1.36, "onset_above_band_gap_eV": 0.08, "onset_of_direct_absorption_at_10_per_μm_eV": 1.83, "direct_absorption_at_589_nm_per_μm": 18, "efficiency_of_an_ideal_solar_cell_0.5_μm_thick_by_direct_absorption_percent": 31.2}, "ground_state": {"method": "r²SCAN+rVV10", "program": "dft", "energy_above_hull_meV_per_atom": 40, "magnetic_order": "none"}, "notes_on_the_results": {"notes": ["Every transition is moved up by 0.41 eV, which makes the least direct gap 1.29 eV, as in HSE06. That is also its band gap, to within 0.02 eV.", "The transition across r²SCAN+rVV10's least direct gap, at Γ, is forbidden or nearly so: its Kane energy 2|p|²/m is under 0.01 eV. The first transition at that point whose mean Kane energy is 1 eV or more lies 0.66 eV higher.", "The polarisations' onsets lie close together: their spread, from where one reaches 1 per μm to where all do, is 0.04 eV.", "Up to 8 eV, the mean ε₂, smoothed by 0.1 eV, has peaks of 9.2 at 2.7 eV and 11 at 3.9 eV.", "Light of 589 nm lies above the direct gap, so the index there is the real part of a complex one, which we haven't tested and which can change fast with the wavelength. The mean index doesn't rise from 656 nm to 486, where it is 3.70 and 3.43, so it has no Abbe number.", "Sunlight (AM1.5G) offers 36.2 mA/cm² above the band gap of 1.28 eV, of which a film 500 nm thick on a mirror, with no reflection at its front, absorbs 34.4. With only the radiative loss of a perfect absorber with that gap, a film's efficiency would be 31.2%.", "Spin–orbit coupling, which is left out, narrows the least direct gap by 0.24 eV, and may move the onsets by as much.", "The remaining notes are on the crystal's structure and ground state.", "Another structure of this formula, one built by analogy with a form of GeSe₂, in space group I-42d, lies 15 meV per atom below the crystal.", "The ground state's band edges weren't searched for again with spin–orbit coupling, so its gap with that may be too wide."]}, "run_times": {"this_property": ["HSE06 single point with band energies (18 atoms, 24 k-points, bands at 4 k-points): 62 s on 32 vCPUs (AMD EPYC).", "r²SCAN+rVV10 single point with independent-particle optics (18 atoms, 48 k-points, 24-point k-mesh for the optics, 249 bands, k·p interpolation between the k-points): 40 s on 16 vCPUs (AMD EPYC).", "r²SCAN+rVV10 single point with independent-particle optics (18 atoms, 48 k-points, 1 k-point for the optics, 31 empty bands): 37 s on 16 vCPUs (AMD EPYC).", "Together these used 54 vCPU-minutes."]}}